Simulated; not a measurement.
{"formula": "KNiF3", "space_group": "Pm-3m", "property": "the thermal expansion, the Grüneisen parameter, and the volume and bulk modulus when warm", "method": {"name": "quasi-harmonic phonons, starting from the crystal as relaxed in r²SCAN+U (U = 2.4 eV on Ni)", "program": "The DFT code; the learned potential PET-OMat", "settings": {"functional": "r2SCAN+U", "axes": false}, "run_in": "r²SCAN+U", "by_quantity": ["bulk modulus: r²SCAN+U, Reuss's bound at 300 K", "Grüneisen parameter, linear thermal expansion: r²SCAN+U, quasi-harmonic to first order, at 300 K", "heat capacity: r²SCAN+U, quasi-harmonic to first order, at constant pressure, with the electrons' part, if any, at 300 K", "mean linear thermal expansion: r²SCAN+U, quasi-harmonic to first order"], "in_general": "Phonons at a few wavevectors are calculated with the crystal pulled and pushed, after relaxing it in the chosen functional. Grüneisen's relation gives the expansion, at the volume of 0 K. Further anharmonicity and magnetic disorder are left out. For 50 simple crystals at 300 K, PBEsol and r²SCAN were typically 5–10% off measurement, and one time in ten a quarter off (Adachi, 2009; Corruccini and Gniewek, 1961; others). The DFT code gives the forces and stresses. Our own scripts take the compliance and the phonons by finite differences, and sum over the modes. Learned potentials, on structures that they relaxed, usually guide the choice of wavevectors and swelling.", "caveats": ["Learned potentials only chose its wavevectors and screened its stability.", "Here the full approximation takes each frequency as a straight line in the strain. In our test on seven cubic crystals, a fifth to a third of its rise over the first-order value came from that simplification.", "This first-order formula was chosen here over the full quasi-harmonic one because it matched measured expansions better, and this crystal may have been among those compared."]}, "values": {"mean_linear_thermal_expansion_at_300_K_by_r²SCAN+U_in_10⁻⁶/K": 14.7, "mean_linear_thermal_expansion_from_300_to_1000_K_by_r²SCAN+U_in_10⁻⁶/K": 16.4, "mean_Grüneisen_parameter_at_300_K_by_r²SCAN+U": 1.34, "thermal_pressure_coefficient_at_300_K_by_r²SCAN+U_in_MPa/K": 3.77, "Reuss_bulk_modulus_at_300_K_by_r²SCAN+U_in_GPa": "82.5 (and 88.6 at 0 K without vibrations)", "heat_capacity_at_constant_pressure_at_300_K_by_r²SCAN+U_in_J/(K·mol_of_atoms)": 22.4, "volume_at_300_K_with_vibrations_by_r²SCAN+U_in_Å³_per_atom": "13.18 (and 12.95 without them)", "mean_linear_thermal_expansion_at_300_K_in_the_full_quasi-harmonic_approximation_by_r²SCAN+U_in_10⁻⁶/K": 15.9, "share_of_the_positive_part_of_the_expansion_at_300_K_that_modes_with_a_negative_Grüneisen_parameter_cancel_by_r²SCAN+U_in_%": 3}, "structure": {"cell": {"a": 4.016}, "sites": [["K", "1a", 0, 0, 0], ["Ni", "1b", 0.5, 0.5, 0.5], ["F", "3c", 0, 0.5, 0.5]], "relaxed_in": "r²SCAN+U (U = 2.4 eV on Ni)", "starting_structure": "a measured one from the Crystallography Open Database"}, "notes_on_the_results": {"notes": ["Thermal expansion, quasi-harmonic to first order, in the DFT code with r²SCAN+U. The phonons are frozen waves at 4 special wavevectors, in supercells of up to 30 atoms, with the crystal pulled and pushed by up to 0.8%. The wavevectors were chosen by the learned potential PET-OMat, which gives 17.3 × 10⁻⁶/K for the mean coefficient, on a structure that the potential relaxed and DFT didn't. In our tests such a set typically missed a denser one's mean coefficient by 1%, and one time in ten by 4%.", "At 300 K the mean linear coefficient is 14.7 × 10⁻⁶/K. The mean coefficient is 7.5 at 100 K, 12.6 at 200 K, 15.7 at 400 K, 16.2 at 500 K, 16.7 at 700 K and 16.9 at 1000 K, and averages 16.4 from 300 to 1000 K. By 1300 K its mean length has changed by over 1.7%, beyond which this first-order theory isn't trusted. At face value, and if the crystal stays solid, it gives 17.0 at 1300 K. The modes and the stiffness are kept as at 0 K, so a real crystal's coefficient usually rises further when hot.", "At 300 K the coefficient is the mean Grüneisen parameter, 1.34, times the heat capacity, 2.82 J/(K cm³), over three times the bulk modulus, 85.3 GPa by Reuss's bound, all at the volume that zero-point motion gives at 0 K. The first two multiply to the thermal pressure coefficient, by which the pressure rises at fixed volume: 3.77 MPa/K. The full quasi-harmonic approximation, which lets the crystal soften as it swells, gives 15.9 × 10⁻⁶/K, and in insulators tends to overshoot. Here the full approximation takes each frequency as a straight line in the strain. In our test on seven cubic crystals, a fifth to a third of its rise over the first-order value came from that simplification.", "The lowest third of the modes, at 123 cm⁻¹ on average and with 51% of their kinetic energy on K, have a Grüneisen parameter of 1.48, and add 6.0 × 10⁻⁶/K to the mean coefficient. For the middle third (200 cm⁻¹, 70% on F) those are 0.90 and 3.5, and for the highest (383 cm⁻¹, 74% on F) 1.69 and 5.3. In our test, a finer set of wavevectors typically moved such a parameter by under 0.1, but by up to 0.4, and a frequency by up to 6%. Modes with a negative Grüneisen parameter cancel 3% of what the rest adds.", "Zero-point motion changes the static crystal's volume by +0.97%, and warming to 300 K by a further +0.82%, which makes 13.18 Å³ per atom. That takes the bulk modulus from the static crystal's 88.6 GPa to 82.5. The heat capacity at 300 K is 22.1 J/(K·mol of atoms) at constant volume, and 22.4 at constant pressure.", "The calculated modes' frequencies follow, in cm⁻¹ at the volume of 0 K, with each one's Grüneisen parameter under an even pressure in brackets. At q = (1/6, 1/6, 1/6), which stands for 29.6% of the zone: 2 × 79 (1.66), 126 (1.64), 2 × 148 (2.38), 154 (1.85), 171 (0.54), 2 × 200 (0.66), 2 × 244 (0.31), 295 (0.46), 2 × 426 (2.74), 528 (1.85). At q = (1/2, 1/6, 1/6), which stands for 44.4% of the zone: 116 (1.95), 120 (1.75), 131 (1.35), 134 (1.57), 150 (0.63), 154 (1.25), 173 (1.72), 222 (1.32), 223 (0.37), 225 (0.69), 245 (0.35), 323 (0.73), 401 (2.78), 425 (2.76), 515 (1.83). At q = (1/2, 1/2, 1/6), which stands for 22.2% of the zone: 81 (−1.41), 122 (2.41), 2 × 133 (1.97), 2 × 149 (0.75), 191 (0.66), 2 × 220 (1.04), 264 (0.62), 2 × 297 (1.03), 364 (3.02), 415 (2.78), 526 (1.70). At R, which stands for 3.7% of the zone: 3 × 79 (−1.65), 3 × 138 (1.99), 3 × 251 (0.63), 3 × 280 (1.45), 2 × 363 (3.03), 540 (1.61). Here q is in the reciprocal axes of the conventional cell.", "In DFT the crystal is stable at the wavevectors that were calculated, near the volume that zero-point motion gives it, and hasn't been tested elsewhere. It is stable throughout the zone in the learned potential PET-OMat, on a structure that the potential relaxed and DFT didn't. Left out are defects, melting and other changes of phase, and any anharmonicity beyond the modes' shift with strain. The spins keep their order at 0 K, so what its loss does to the volume, which makes Invar and other magnets shrink, is left out too."], "on_the_method": {"caveats": ["The wavevectors were chosen by the learned potential PET-OMat, which gives 17.3 × 10⁻⁶/K for the mean coefficient, on a structure that the potential relaxed and DFT didn't. In our tests such a set typically missed a denser one's mean coefficient by 1%, and one time in ten by 4%.", "For the middle third (200 cm⁻¹, 70% on F) those are 0.90 and 3.5, and for the highest (383 cm⁻¹, 74% on F) 1.69 and 5.3. In our test, a finer set of wavevectors typically moved such a parameter by under 0.1, but by up to 0.4, and a frequency by up to 6%."]}}, "run_times": {"this_calculation": ["The learned potential PET-OMat, relaxation, and quasi-harmonic phonons in supercells (5-atom unit cell): 40 s on 4 vCPUs (AMD EPYC).", "r²SCAN+U single point, 8 runs (10 atoms, spin-polarised): from 5 s (6×6×6 k-mesh) to 13 s (4×4×4 k-mesh) on 4 vCPUs, summing to 67 s.", "r²SCAN+U single point, 14 runs (30 atoms, spin-polarised): from 16 s to 79 s (both of those: 32 k-points) on 16 vCPUs, summing to 6.4 min.", "Together these used 1.8 vCPU-hours."]}}